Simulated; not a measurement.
{"formula": "Cs2LiY(BH4)6", "space_group": "Fm-3", "property": "band gap", "method": {"name": "HSE06, without phonons or spin–orbit coupling, but for the values that name the coupling", "program": "dft"}, "values": {"band_gap_eV": 6.29, "gap_type": "direct", "valence_top_at": "Γ", "conduction_bottom_at": "Γ", "least_direct_gap_eV": 6.29, "band_gap_with_spin_orbit_eV": 6.27}, "structure": {"cell": {"a": 11.099}, "sites": [["Cs", "8c", 0.25, 0.25, 0.25], ["Li", "4a", 0, 0, 0], ["Y", "4b", 0.5, 0.5, 0.5], ["B", "24e", 0.2507, 0, 0], ["H", "48h", 0, 0.0911, 0.1909], ["H", "48h", 0, 0.1851, 0.4092]], "relaxed_in": "r²SCAN", "starting_structure": "a calculated one from the Materials Cloud three-dimensional crystals database, as copied in the data set Massive Atomic Diversity"}, "ground_state": {"method": "r²SCAN", "program": "dft", "energy_above_hull_meV_per_atom": 0, "band_gap_eV": 5.44, "magnetic_order": "none"}, "notes_on_the_results": {"notes": ["The gap with spin–orbit coupling is HSE06's, less the 0.02 eV that the coupling takes from the gap in r²SCAN on this structure."], "on_the_method": {"known_error": "In our tests on 19 crystals other than halides to which it gave over 6 eV, HSE06 missed the measured gap, mostly an edge of absorption, by 0.65 eV on average, and was usually too narrow."}}, "run_times": {"this_property": ["HSE06 single point with band energies (34 atoms, 16 k-points, bands at 1 k-point): 14 s on 16 vCPUs (AMD EPYC).", "r²SCAN+SOC single point with band energies (34 atoms, 3×3×3 k-mesh, with a search for the band edges over many further k-points): 8 s on 16 vCPUs (AMD EPYC).", "Together these used 5.9 vCPU-minutes.", "Of these, the runs added for a study of the band edges with spin–orbit coupling (methods run: r²SCAN+SOC) used 2.1 vCPU-minutes.", "A calculation may also rest on runs that weren't added for it."]}}